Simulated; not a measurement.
{"formula": "Ce2Fe2O3S2", "space_group": "I4/mmm", "property": "dielectric response", "method": {"name": "PBEsol+U (U = 4 eV on Ce and 3.5 eV on Fe) perturbation theory, at 0 K, in its magnetic order and averaged over that order's domains", "program": "dft", "known_error": "In our tests of PBEsol on magnetic insulators, nearly all with a U, the electronic permittivity was typically 17% above the measured one (17 crystals, whose mean errors ran from 5 to 40%), and the static one typically 15% off, mostly too high, and at worst by about 43% (19, many measured at room temperature)."}, "notes": ["HSE06, or a U, can also open a gap in a crystal that is really a metal, and an insulator's response then doesn't apply to it.", "The remaining notes are on the crystal's structure and ground state.", "r²SCAN leaves the 4f electron of trivalent Ce at the Fermi level, which can make an insulator a metal. A partly filled 4f shell has several states in r²SCAN, and a calculation can end in one that is up to 0.1 eV per atom above the lowest.", "Without a U, r²SCAN can turn an insulating oxide or halide with moments into a metal.", "r²SCAN can give a metal moments that are too large, or that the real one lacks, and can choose the wrong order.", "r²SCAN puts the magnetic metals Cr, Fe and Co too low in energy beside many of their compounds, so this crystal's energy above the hull may be too high."], "caution": "Some of these results are doubtful; see the notes after them.", "values": {"static_permittivity": null, "electronic_permittivity": null, "ionic_permittivity": null, "refractive_index": null, "principal_refractive_indices": null, "birefringence": null, "reflectance_below_the_gap": null, "electronic_polarisability_Å3_per_formula_unit": null, "static_permittivity_tensor": null, "electronic_permittivity_tensor": null, "born_charges_e": null, "infrared_active_frequencies_cm-1": null, "permittivity_that_each_adds": null, "other_optical_frequencies_cm-1": null, "highest_polar_longitudinal_frequency_cm-1": null}, "structure": {"cell": {"a": 3.996, "c": 17.335}, "sites": [["Ce", "4e", 0, 0, 0.1792], ["Fe", "4c", 0, 0.5, 0], ["O", "2a", 0, 0, 0], ["O", "4d", 0, 0.5, 0.25], ["S", "4e", 0, 0, 0.4042]], "relaxed_in": "r²SCAN", "starting_structure": "a calculated one from the Materials Project"}, "ground_state": {"method": "r²SCAN", "program": "dft", "energy_above_hull_meV_per_atom": 67, "magnetic_order": "ferrimagnetic"}, "notes_on_the_results": {"notes": ["In r²SCAN the gap is under 0.3 eV, so the crystal was relaxed again in PBEsol+U, with a U of 4 eV on Ce and 3.5 eV on Fe. These results are for that crystal, and the structure that is given is the one from which it began. The new cell is 2.6% larger, and its gap on the k-mesh is 0.22 eV.", "The numbers that follow are only as calculated, and are too unsure to count as results. In PBEsol+U the least direct gap is only 0.22 eV, under our limit of 0.3 eV, below which the response to a field may not be converged.", "Electronic permittivity ε∞, with the ions held: 7.11 in the plane of a and b and 6.19 along c, with a mean of 6.81. Well below the gap and above the vibrations, the mean gives a refractive index of 2.609, and the birefringence is 0.179, with the lower index for a field along c. The least direct gap is only 0.22 eV in PBEsol+U, whose gaps are usually too narrow, so the electronic permittivity and the figures that grow with it may be too large. In our tests r²SCAN's ε∞ was 7% above measurement in GaAs, but 29% in Cu₂O, whose band edge has d states.", "Born charges in e, as means over directions: Ce +4.45, Fe +2.20 (principal values +1.29, +2.62 and +2.70), O1 −2.74 (principal values −3.36, −3.36 and −1.50), O2 −3.08, S −2.21 (principal values −2.41, −2.41 and −1.81).", "Static permittivity, with the ions free and the cell held: 24.2 in the plane of a and b and 38.2 along c, with a mean of 28.8. Of the 22.0 that the ions add to the mean permittivity, 8.51 comes from the vibration at 57 cm⁻¹ (kinetic energy 34% Ce, 31% O, 22% Fe and 13% S), 6.11 from that at 179 cm⁻¹ (57% S and 39% Fe) and 2.83 from that at 312 cm⁻¹ (91% O). The polar vibrations' mean frequency, weighted by what each adds and taken over inverse squares, is 83 cm⁻¹.", "Optical vibrations at Γ, without the longitudinal shift, in cm⁻¹: 57*, 69* (×2), 95, 117 (×2), 172 (×2), 179* (×2), 186, 211* (×2), 214*, 230*, 279, 312* (×2), 327, 442 (×2), 466*, 499* (×2). Those marked * are infrared-active. The lowest optical vibration's kinetic energy is 34% Ce, 31% O, 22% Fe and 13% S, and the highest one's 84% O and 15% Fe. With the field that a long polar wave brings, the highest frequency in any direction is 556 cm⁻¹.", "The crystal has no gap in r²SCAN, and a separate run found one of 0.46 eV in HSE06. That gap is from a start with the d or f orbitals filled another way, which ends 16 meV per atom below the usual start, with no atom moved. A run from such a start needn't keep the magnetic order.", "The remaining notes are on the crystal's structure and ground state.", "A distortion to a lower symmetry shifts atoms by up to 0.04 Å, which is averaged out in the structure that is given."]}, "run_times": {"this_property": ["r²SCAN+U single point, 4 runs (18 atoms, spin-polarised): from 89 s (25 k-points, light settings) to 4.8 min (36 k-points) on 4 vCPUs (Intel Xeon), summing to 12 min.", "r²SCAN+U search for the lowest filling of the orbitals, 2 runs (18 atoms, 10 k-points, spin-polarised, light settings): 82 s to 8.6 min each on 4 vCPUs (Intel Xeon).", "r²SCAN+U relaxation, 2 runs (18 atoms, spin-polarised): 18 min (288 k-points, 4 steps) and 32 min (160 k-points, 19 steps) on 16 vCPUs (Intel Xeon).", "PBEsol+U single point, 5 runs (spin-polarised): from 41 s (18 atoms, 25 k-points, light settings) to 2.5 min (18 atoms, 36 k-points) on 4 vCPUs (Intel Xeon), summing to 7.8 min.", "PBEsol+U single point, 2 runs (18 atoms, spin-polarised): 2.1 min (162 k-points) and 3.2 min (192 k-points) on 16 vCPUs (Intel Xeon).", "PBEsol+U search for the lowest filling of the orbitals (18 atoms, 10 k-points, spin-polarised, light settings): 8.8 min on 16 vCPUs (Intel Xeon).", "PBEsol+U search for the lowest filling of the orbitals (18 atoms, 10 k-points, spin-polarised, light settings): 39 s on 4 vCPUs (Intel Xeon).", "PBEsol+U relaxation (18 atoms, 160 k-points, spin-polarised, 17 steps): 21 min on 16 vCPUs (Intel Xeon).", "PBEsol+U single point with band energies (9 atoms, 243 k-points, bands at 149 k-points, spin-polarised): 20 s on 16 vCPUs (Intel Xeon).", "PBEsol+U single point with band energies (9 atoms, 243 k-points, bands at 4 k-points, spin-polarised): 65 s on 4 vCPUs (Intel Xeon).", "PBEsol+U DFPT Γ-point phonons, permittivity and Born charges with their ground state (9 atoms, 243 k-points, 400-point k-mesh for the field's response in a reduced basis, 1,176-point k-mesh for the sum of the electric susceptibility, spin-polarised): 26 min on 16 vCPUs (Intel Xeon).", "Together these used 32 vCPU-hours."]}}